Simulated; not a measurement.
{"formula": "Na2UTeO7", "space_group": "Ama2", "property": "Raman spectrum", "method": {"name": "harmonic modes at Γ, from force constants, Born charges and Raman tensors by perturbation theory in r²SCAN, with Placzek's formula for a powder's areas at 532 nm and 300 K, off resonance", "program": "The DFT code, with our own scripts for the modes, their symmetries and their areas", "known_error": "In our tests on 40 insulators, half of 110 measured Raman lines were met within 1.4%, and nine in ten within 7%; the line of largest area was the one that is measured strongest in 8 of 10 crystals (whose spectra we took from memory), and no efficiency was set against a measured one."}, "notes": ["Strongest means of largest area. Widths aren't calculated, and a narrow line may stand taller.", "Only a few kinds of bond are examined in naming a mode's motion, so it may also stretch others.", "The vibrations are calculated without spin–orbit coupling, which can shift them with such heavy atoms.", "Stability away from Γ wasn't calculated.", "The remaining notes are on the crystal's structure and ground state.", "Where empty 5f levels set the gap, that in r²SCAN can be far narrower than a hybrid functional's, and we haven't tested it against measurement.", "With spin–orbit coupling a gap in r²SCAN is usually too narrow, so it needn't be nearer the real one than the gap without."], "caution": "Some of these results are doubtful; see the notes after them.", "values": {"lines_allowed_by_symmetry": 63, "strongest_line_cm-1": 716, "strongest_line_percent_of_area": 32, "strongest_line_efficiency_1e-9_per_cm_per_sr": 420, "total_efficiency_1e-9_per_cm_per_sr": 1300, "lines": [{"frequency_cm-1": 73, "symmetry": "A1", "area_percent_of_strongest": 2, "kinetic_energy_and_motion": "Na 57%, U 29%"}, {"frequency_cm-1": 79, "symmetry": "A2", "area_percent_of_strongest": 1, "kinetic_energy_and_motion": "Na 72%, U 19%"}, {"frequency_cm-1": 88, "symmetry": "B2", "area_percent_of_strongest": "<1", "kinetic_energy_and_motion": "U 68%, Na 17%"}, {"frequency_cm-1": 91, "symmetry": "B1", "area_percent_of_strongest": 4, "kinetic_energy_and_motion": "Na 94%"}, {"frequency_cm-1": 100, "symmetry": "A2", "area_percent_of_strongest": "<1", "kinetic_energy_and_motion": "U 57%, Na 30%"}, {"frequency_cm-1": 106, "symmetry": "B2", "area_percent_of_strongest": 5, "kinetic_energy_and_motion": "O 49%, Na 38%"}, {"frequency_cm-1": 110, "symmetry": "A1", "area_percent_of_strongest": "<1", "kinetic_energy_and_motion": "U 49%, Na 36%"}, {"frequency_cm-1": 120, "symmetry": "B2", "area_percent_of_strongest": "<1", "kinetic_energy_and_motion": "Na 60%, O 27%"}, {"frequency_cm-1": 128, "symmetry": "A2", "area_percent_of_strongest": 1, "kinetic_energy_and_motion": "O 49%, Te 46%"}, {"frequency_cm-1": 128, "symmetry": "B1", "area_percent_of_strongest": "<1", "kinetic_energy_and_motion": "O 76%"}, {"frequency_cm-1": 140, "symmetry": "B2", "area_percent_of_strongest": 1, "kinetic_energy_and_motion": "O 83%"}, {"frequency_cm-1": 148, "symmetry": "B1", "area_percent_of_strongest": 6, "kinetic_energy_and_motion": "Te 44%, O 28%, U 16%"}, {"frequency_cm-1": 159, "symmetry": "A1", "area_percent_of_strongest": 4, "kinetic_energy_and_motion": "Na 45%, U 22%, Te 17%"}, {"frequency_cm-1": 167, "symmetry": "B1", "area_percent_of_strongest": "<1", "kinetic_energy_and_motion": "O 55%, Te 37%"}, {"frequency_cm-1": 173, "symmetry": "A1", "area_percent_of_strongest": 1, "kinetic_energy_and_motion": "Na 56%, O 19%"}, {"frequency_cm-1": 176, "symmetry": "B1", "area_percent_of_strongest": "<1", "kinetic_energy_and_motion": "Na 84%"}, {"frequency_cm-1": 180, "symmetry": "B2", "area_percent_of_strongest": "<1", "kinetic_energy_and_motion": "Na 85%"}, {"frequency_cm-1": 186, "symmetry": "B2", "area_percent_of_strongest": "<1", "kinetic_energy_and_motion": "Na 47%, O 43%"}, {"frequency_cm-1": 187, "symmetry": "A2", "area_percent_of_strongest": 6, "kinetic_energy_and_motion": "Na 77%, O 20%"}, {"frequency_cm-1": 196, "symmetry": "A1", "area_percent_of_strongest": "<1", "kinetic_energy_and_motion": "Na 62%, O 26%"}, {"frequency_cm-1": 199, "symmetry": "B1", "area_percent_of_strongest": "<1", "kinetic_energy_and_motion": "Na 82%"}, {"frequency_cm-1": 207, "symmetry": "B2", "area_percent_of_strongest": "<1", "kinetic_energy_and_motion": "Na 42%, O 27%, U 16%"}, {"frequency_cm-1": 212, "symmetry": "B2", "area_percent_of_strongest": "<1", "kinetic_energy_and_motion": "Na 69%, O 16%"}, {"frequency_cm-1": 222, "symmetry": "B1", "area_percent_of_strongest": 2, "kinetic_energy_and_motion": "O 73%, Te 24%"}, {"frequency_cm-1": 225, "symmetry": "A2", "area_percent_of_strongest": 8, "kinetic_energy_and_motion": "O 71%"}, {"frequency_cm-1": 229, "symmetry": "A1", "area_percent_of_strongest": "<1", "kinetic_energy_and_motion": "O 84%"}, {"frequency_cm-1": 242, "symmetry": "A1", "area_percent_of_strongest": 3, "kinetic_energy_and_motion": "O 98%"}, {"frequency_cm-1": 259, "symmetry": "B2", "area_percent_of_strongest": 1, "kinetic_energy_and_motion": "O 96%"}, {"frequency_cm-1": 260, "symmetry": "A2", "area_percent_of_strongest": 4, "kinetic_energy_and_motion": "O 98%"}, {"frequency_cm-1": 265, "symmetry": "A1", "area_percent_of_strongest": "<1", "kinetic_energy_and_motion": "O 85%"}, {"frequency_cm-1": 276, "symmetry": "B1", "area_percent_of_strongest": 5, "kinetic_energy_and_motion": "O 84%"}, {"frequency_cm-1": 279, "symmetry": "B2", "area_percent_of_strongest": 3, "kinetic_energy_and_motion": "Te 68%, O 28%"}, {"frequency_cm-1": 293, "symmetry": "B1", "area_percent_of_strongest": 27, "kinetic_energy_and_motion": "O 99%"}, {"frequency_cm-1": 300, "symmetry": "B2", "area_percent_of_strongest": "<1", "kinetic_energy_and_motion": "O 80%"}, {"frequency_cm-1": 310, "symmetry": "B1", "area_percent_of_strongest": 3, "kinetic_energy_and_motion": "O 72%, Te 26%"}, {"frequency_cm-1": 311, "symmetry": "B2", "area_percent_of_strongest": "<1", "kinetic_energy_and_motion": "O 81%"}, {"frequency_cm-1": 314, "symmetry": "A1", "area_percent_of_strongest": 1, "kinetic_energy_and_motion": "O 89%"}, {"frequency_cm-1": 316, "symmetry": "A2", "area_percent_of_strongest": 2, "kinetic_energy_and_motion": "O 88%"}, {"frequency_cm-1": 353, "symmetry": "A2", "area_percent_of_strongest": 43, "kinetic_energy_and_motion": "O 85%"}, {"frequency_cm-1": 357, "symmetry": "A1", "area_percent_of_strongest": 8, "kinetic_energy_and_motion": "O 98%"}, {"frequency_cm-1": 380, "symmetry": "B1", "area_percent_of_strongest": "<1", "kinetic_energy_and_motion": "O 89%"}, {"frequency_cm-1": 389, "symmetry": "A2", "area_percent_of_strongest": 1, "kinetic_energy_and_motion": "O 97%"}, {"frequency_cm-1": 401, "symmetry": "A1", "area_percent_of_strongest": "<1", "kinetic_energy_and_motion": "O 95%"}, {"frequency_cm-1": 408, "symmetry": "A2", "area_percent_of_strongest": "<1", "kinetic_energy_and_motion": "O 83%, Te 16%"}, {"frequency_cm-1": 418, "symmetry": "B2", "area_percent_of_strongest": "<1", "kinetic_energy_and_motion": "O 86%"}, {"frequency_cm-1": 431, "symmetry": "A1", "area_percent_of_strongest": 1, "kinetic_energy_and_motion": "O 74%, Te 21%"}, {"frequency_cm-1": 443, "symmetry": "B2", "area_percent_of_strongest": 1, "kinetic_energy_and_motion": "O 84%"}, {"frequency_cm-1": 473, "symmetry": "A1", "area_percent_of_strongest": 1, "kinetic_energy_and_motion": "O 100%"}, {"frequency_cm-1": 495, "symmetry": "B2", "area_percent_of_strongest": "<1", "kinetic_energy_and_motion": "O 83%, Te 16%"}, {"frequency_cm-1": 614, "symmetry": "B1", "area_percent_of_strongest": 1, "kinetic_energy_and_motion": "O 100%; stretches Te–O"}, {"frequency_cm-1": 630, "symmetry": "B1", "area_percent_of_strongest": 8, "kinetic_energy_and_motion": "O 89%; stretches Te–O"}, {"frequency_cm-1": 632, "symmetry": "B2", "area_percent_of_strongest": 3, "kinetic_energy_and_motion": "O 99%"}, {"frequency_cm-1": 640, "symmetry": "A2", "area_percent_of_strongest": 9, "kinetic_energy_and_motion": "O 97%; stretches Te–O"}, {"frequency_cm-1": 663, "symmetry": "A1", "area_percent_of_strongest": 1, "kinetic_energy_and_motion": "O 91%; stretches Te–O"}, {"frequency_cm-1": 665, "symmetry": "B2", "area_percent_of_strongest": "<1", "kinetic_energy_and_motion": "O 90%; stretches Te–O"}, {"frequency_cm-1": 668, "symmetry": "A2", "area_percent_of_strongest": 21, "kinetic_energy_and_motion": "O 94%; stretches Te–O"}, {"frequency_cm-1": 716, "symmetry": "A1", "area_percent_of_strongest": 100, "kinetic_energy_and_motion": "O 99%; stretches U–O and Te–O"}, {"frequency_cm-1": 733, "symmetry": "B1", "area_percent_of_strongest": 3, "kinetic_energy_and_motion": "O 96%; stretches Te–O"}, {"frequency_cm-1": 765, "symmetry": "A1", "area_percent_of_strongest": "<1", "kinetic_energy_and_motion": "O 90%; stretches U–O"}, {"frequency_cm-1": 774, "symmetry": "B2", "area_percent_of_strongest": "<1", "kinetic_energy_and_motion": "O 91%; stretches U–O"}, {"frequency_cm-1": 789, "symmetry": "A1", "area_percent_of_strongest": 8, "kinetic_energy_and_motion": "O 97%; stretches U–O and Te–O"}, {"frequency_cm-1": 802, "symmetry": "B2", "area_percent_of_strongest": "<1", "kinetic_energy_and_motion": "O 96%; stretches U–O"}, {"frequency_cm-1": 805, "symmetry": "A2", "area_percent_of_strongest": "<1", "kinetic_energy_and_motion": "O 99%; stretches Te–O"}], "optical_modes_by_where_symmetry_allows_them": {"Raman": "13A2", "Raman and infrared": "17A1 + 14B1 + 19B2"}, "mean_electronic_permittivity": 3.73}, "structure": {"cell": {"a": 7.534, "b": 10.406, "c": 7.531}, "sites": [["Na", "4a", 0, 0, 0], ["Na", "4b", 0.25, 0.2305, 0.2621], ["U", "4b", 0.25, 0.2373, 0.75], ["Te", "4a", 0, 0, 0.5188], ["O", "4b", 0.25, 0.0532, 0.5262], ["O", "4b", 0.25, 0.1474, 0.964], ["O", "4b", 0.25, 0.3279, 0.5401], ["O", "8c", 0.0175, 0.371, 0.1955], ["O", "8c", 0.0457, 0.3786, 0.8363]], "relaxed_in": "r²SCAN", "starting_structure": "a calculated one from the Materials Project"}, "ground_state": {"method": "r²SCAN", "program": "dft", "energy_above_hull_meV_per_atom": 0, "magnetic_order": "none"}, "notes_on_the_results": {"notes": ["In the vibration at 716 cm⁻¹, with the largest move of an atom taken as 0.1 Å, the first-order changes of length include +0.05 to +0.10 Å for U–O (1.84 to 1.86 Å long, and changing most at 1.86), 0.00 to +0.06 Å for Te–O (1.90 to 1.96 Å long, and changing most at 1.90) and −0.06 to 0.00 Å for Na–O (2.33 to 2.71 Å long, and changing most at 2.41).", "For the three strongest lines, the sites with at least 15% of the kinetic energy are: O2 (44%) and O4 (30%) in the A1 line at 716 cm⁻¹; O4 (72%) in the A2 line at 353 cm⁻¹; O2 (38%), O5 (37%) and O4 (22%) in the B1 line at 293 cm⁻¹. An element's sites are numbered in the structure's order.", "With a least direct gap of only 2.25 eV in r²SCAN, the Raman strengths are rough, and in our test a gap of 1.2 eV gave ZnO the wrong strongest line. They grow fast as a gap narrows, so any error in the gap shows in them, and a laser of 2.33 eV that is near the real gap, or above it, gives other strengths, by resonance.", "A compound of uranium(VI) may be coloured, and near resonance with the laser, even where its calculated gap is wide. In our own test HSE06 gave Cs₂UO₂Cl₄, in space group C2/m, a gap of 4.2 eV, whereas that crystal starts to absorb at 2.5 eV (as quoted by Oher et al., arXiv:1912.05408).", "Polar modes are given at their transverse frequencies, with only the Raman area that is scattered within about 15 cm⁻¹ of those. Their longitudinal and oblique waves scatter at other frequencies, up to 852 cm⁻¹, and are left out of the lines, the total and the shares."]}, "run_times": {"this_property": ["r²SCAN DFPT Γ-point phonons, permittivity and Born charges with their ground state (22 atoms, 60 k-points, 160-point k-mesh for the field's response in a reduced basis): 13 min on 16 vCPUs (AMD EPYC).", "r²SCAN DFPT Raman tensors and χ⁽²⁾ with their ground state (22 atoms, 48 k-points, 4×4×4 k-mesh for the field's response in a reduced basis): 16 min on 16 vCPUs (Intel Xeon).", "Together these used 7.7 vCPU-hours."]}}